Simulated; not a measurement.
{"formula": "SrCaMgBi2", "space_group": "Cmc2_1", "property": "lattice thermal conductivity", "of": {"temperature_K": 300}, "method": {"name": "the phonons' Boltzmann equation with three-phonon, four-phonon and isotope scattering, and wave-like tunnelling between branches, on forces from r²SCAN+rVV10", "program": "The DFT code, phono3py 4.13 and FourPhonon 1.3, with our own scripts for the force constants", "known_error": "In our test of r²SCAN near 300 K on 44 crystals that are bonded in three dimensions, it lay typically 13% above single crystals' measured values and 50% above polycrystals', and one in ten was off by a factor of 2."}, "notes": ["Sr and Mg are ordered here on sites with like surroundings, over which a real sample may mix them at random. The conductivity is the ordered model's. Scattering by disorder is left out, so the disordered alloy's may be several times lower, above all where it mixes unlike masses.", "The conductivity is a mean over directions, for the perfect lattice as it is at 0 K, whether or not that survives to this temperature.", "The force constants were fitted to the forces in 142 randomly displaced supercells, with Born charges found by perturbation theory with r²SCAN.", "The strongest bonds set the cubic forces' share, which says little of a loosely held atom.", "The carriers' medians are weighted by the heat that each mode carries, and that of the free path needn't be the product of the other two. These medians follow whichever modes still carry the heat, so more scattering can raise them.", "The carriers' speed along a direction is only its part that way, and the figures that name no direction are of the mean.", "Branches are counted from the lowest at each wavevector.", "The phonons' mesh has 810 wavevectors, and a listed mode's share of the heat is that of all its equivalent wavevectors together. The modes nearest Γ also stand for the longer waves that the mesh misses, so their shares, and those of the lowest frequencies, depend on the mesh.", "Tunnelling between branches is in the conductivity, and is left out of the shares of the heat and of the medians.", "An element's sites are numbered in the order in which the structure lists them.", "Wavevectors q are in the reciprocal axes of the conventional cell. After ≡ comes the shortest equivalent one.", "The vibrations are calculated without spin–orbit coupling, which can shift them with such heavy atoms.", "The remaining notes are on the crystal's structure and ground state.", "The ground state's two gaps alone don't show whether spin–orbit coupling has inverted the bands.", "Without spin–orbit coupling, the gap in r²SCAN+rVV10 of a compound of Pb, Bi or Po can be far wider than the real one, as it is in PbTe and Bi₂Te₃.", "With spin–orbit coupling a gap in r²SCAN+rVV10 is usually too narrow, unless the bands are inverted, so it needn't be nearer the real one than the gap without."], "values": {"conductivity_W_per_m_K": 1.6, "conductivity_by_axis_W_per_m_K": {"a": 2.2, "b": 1.4, "c": 1.1}, "isotopically_pure_conductivity_W_per_m_K": 1.6, "conductivity_in_100_nm_grains_W_per_m_K": 1.1, "conductivity_by_axis_within_one_100_nm_grain_W_per_m_K": {"a": 1.5, "b": 0.91, "c": 0.8}, "frequency_below_which_heat_is_carried_in_100_nm_grains_cm-1": {"50%": 45, "90%": 117}, "percent_of_heat_by_the_lowest_three_branches_in_100_nm_grains": 53, "lattice_thermal_diffusivity_mm2_per_s": 1.3, "isochoric_heat_capacity_MJ_per_m3_K": 1.23, "heat_carriers": {"median_free_path_nm": 30, "median_speed_km_per_s": 1.8, "median_lifetime_ps": 16, "percent_of_heat_capacity_that_carries_half_the_heat": 0.8}, "heat_carriers_along_the_best_direction": {"median_speed_km_per_s": 1.6, "median_lifetime_ps": 16, "percent_of_heat_capacity_that_carries_half_the_heat": 0.47}, "heat_carriers_along_the_worst_direction": {"median_speed_km_per_s": 1.1, "median_lifetime_ps": 15, "percent_of_heat_capacity_that_carries_half_the_heat": 0.82}, "frequency_below_which_heat_is_carried_cm-1": {"50%": 31, "90%": 82}, "percent_of_heat_by_frequency_cm-1": {"0 to 20": 30, "20 to 40": 30, "40 to 60": 23, "60 to 80": 6, "80 to 100": 3, "100 to 120": 2, "120 to 140": 0, "140 to 160": 2, "over 160": 5}, "percent_of_heat_by_branch": {"1": 18, "2": 19, "3": 29, "4": 8, "5": 4, "6": 4, "7 to 30": 18}, "modes_that_carry_the_most_heat": [{"branch": 3, "at": "q = (1/15, 0, 0)", "equivalent_wavevectors": 2, "frequency_cm-1": 17, "speed_km_per_s": 3.6, "lifetime_ps": 160, "percent_of_heat": 6.8}, {"branch": 3, "at": "q = (0, 1/3, 0)", "equivalent_wavevectors": 2, "frequency_cm-1": 20, "speed_km_per_s": 3.2, "lifetime_ps": 61, "percent_of_heat": 3.0}, {"branch": 3, "at": "q = (0, 1/3, 1/9)", "equivalent_wavevectors": 4, "frequency_cm-1": 24, "speed_km_per_s": 2.9, "lifetime_ps": 39, "percent_of_heat": 2.3}, {"branch": 2, "at": "q = (0, 0, 1/9)", "equivalent_wavevectors": 2, "frequency_cm-1": 11, "speed_km_per_s": 2.2, "lifetime_ps": 120, "percent_of_heat": 2.1}, {"branch": 3, "at": "q = (1/15, 1/3, 1/9)", "equivalent_wavevectors": 8, "frequency_cm-1": 31, "speed_km_per_s": 3.3, "lifetime_ps": 15, "percent_of_heat": 2.0}, {"branch": 3, "at": "q = (1/15, 0, 1/9)", "equivalent_wavevectors": 4, "frequency_cm-1": 23, "speed_km_per_s": 3.3, "lifetime_ps": 28, "percent_of_heat": 2.0}, {"branch": 3, "at": "q = (1/15, 1/3, 0)", "equivalent_wavevectors": 4, "frequency_cm-1": 29, "speed_km_per_s": 3.6, "lifetime_ps": 20, "percent_of_heat": 1.9}, {"branch": 1, "at": "q = (1/15, 0, 0)", "equivalent_wavevectors": 2, "frequency_cm-1": 10, "speed_km_per_s": 2.1, "lifetime_ps": 120, "percent_of_heat": 1.8}], "heat_capacity_weighted_anharmonic_linewidth_percent_of_frequency": 2.0, "cubic_forces_at_classical_thermal_displacements_percent_of_harmonic": 19, "four_phonon_percent_of_heat_carrying_phonons_scattering": 12, "tunnelling_percent_of_conductivity": 5}, "structure": {"cell": {"a": 4.798, "b": 18.331, "c": 7.412}, "sites": [["Sr", "4a", 0, 0.1978, 0], ["Ca", "4a", 0, 0.02, 0.2968], ["Mg", "4a", 0, 0.4035, 0.1245], ["Bi", "4a", 0, 0.1715, 0.5179], ["Bi", "4a", 0, 0.4371, 0.517]], "relaxed_in": "r²SCAN+rVV10", "starting_structure": "a guess, made by putting other elements into another crystal's structure, and relaxing or resizing it with learned potentials"}, "ground_state": {"method": "r²SCAN+rVV10", "program": "dft", "energy_above_hull_meV_per_atom": 0, "magnetic_order": "none"}, "notes_on_the_results": {"notes": ["The conductivity would be 16% higher without four-phonon scattering, and 1% lower in the relaxation-time approximation.", "Our own correction for the longest sound waves, which phono3py's mesh samples poorly, gives 13% of the conductivity.", "The grains' walls are taken to scatter every phonon. The conductivity in grains includes 0.08 W/(m K) of tunnelling, which was calculated again with the walls' scattering added to the modes' widths. The values by axis within one grain include tunnelling.", "Tunnelling isn't calculated again for the mean values without four-phonon scattering and with one isotope of each element, but is held at 0.08 W/(m K).", "By the fitted force constants, the lowest optical mode at Γ is 48 cm⁻¹, moving the atoms mostly along c, with 91% of its kinetic energy on Bi (87% on Bi1); and the lowest mode of the waves that double the cell, at the zone-boundary point q = (1, 0, 0) ≡ (0, 1, 0), is 24 cm⁻¹, moving the atoms mostly along c, with 83% of its kinetic energy on Bi (48% on Bi2 and 35% on Bi1). Under 40 cm⁻¹ the fit can be off by tens of cm⁻¹, and can hide a weak instability. A mode can be low because its atoms are heavy, so these shares needn't show which atom is held most loosely.", "A separate calculation of its harmonic spectrum, by frozen waves, found no imaginary mode at its own wavevectors."]}, "run_times": {"this_property": ["Drawing of randomly displaced supercells: 1 s on 4 vCPUs (Intel Xeon).", "r²SCAN+rVV10 single point, 146 runs: from 9 s (30 atoms, 8 k-points) to 36 s (40 atoms, 2×2×2 k-mesh) on 16 vCPUs, summing to 37 min.", "r²SCAN DFPT permittivity and Born charges with their ground state (10 atoms, 80 k-points, 630-point k-mesh for the density and further k-points of its own for the field's response): 2.7 min on 16 vCPUs (AMD EPYC).", "phono3py and FourPhonon, phonon Boltzmann transport with three-phonon scattering and randomly sampled four-phonon processes, after a fit of force constants to given forces (10 atoms, 810 three-phonon q-points): 3.7 min on 16 vCPUs (AMD EPYC).", "Together these used 12 vCPU-hours."]}}